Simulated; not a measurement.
{"formula": "SeIBr", "space_group": "Cm", "property": "orbital make-up of the electronic states", "method": {"name": "r²SCAN+rVV10, with Löwdin's projections of the states", "program": "our DFT code", "known_error": "In our tests on 61 crystals, our DFT code and VASP agreed within 0.05 eV on a centre and 1 point on a share nine times in ten, but another choice of orbitals often changes a share by 10 to 60% of itself, and typically moves a centre by 0.1 eV, or by 0.3 for an early metal's d and 0.7 for a metal's p."}, "notes": ["Our DFT code projects the states on free atoms' orbitals, made orthogonal by Löwdin's method, and our own script averages over energy, so counts and shares are approximate.", "A shell's centre is the mean energy of the middle 80% of its filled states, over all its element's atoms, and its marks are the means around their 10% and 90% points. Its count includes its share of the bonds, so a formally empty shell has one too.", "Energies are from the valence-band top, and states are counted down to −17 eV. A shell may have gaps between its marks, so its centre is a mean and needn't be a level. Weight in a distant band can pull a mark far out, and the centre too.", "The shares of the highest filled and the lowest empty state are means over any states that are degenerate with them. Those within 0.3 eV can differ, since a flatter band nearby can outweigh that state.", "The rest of the states lies in shells that aren't named, such as most elements' outer s, or in no orbital, as between the atoms.", "These states are calculated without spin–orbit coupling, which would split Br 4p, I 5p and Se 4p."], "caution": "The crystal's structure or ground state is in some doubt; see the notes after the results.", "values": {"filled_shells": {"Se 4p": {"electrons_per_atom": 3.9, "centre_eV": null, "lower_mark_eV": null, "upper_mark_eV": -0.6}, "I 5p": {"electrons_per_atom": 4.9, "centre_eV": -2.11, "lower_mark_eV": -5.0, "upper_mark_eV": -0.8}, "Br 4p": {"electrons_per_atom": 5.2, "centre_eV": -2.36, "lower_mark_eV": -4.8, "upper_mark_eV": -1.0}}, "shares_within_0.3_eV_of_the_valence_band_top_percent": {"Se 4p": 49, "Br 4p": 25, "I 5p": 25, "the rest": 2}, "shares_within_0.3_eV_of_the_conduction_band_bottom_percent": {"I 5p": 42, "Se 4p": 28, "Br 4p": 20, "the rest": 10}, "shares_of_the_highest_filled_state_percent": {"Se 4p": 43, "I 5p": 35, "Br 4p": 21, "the rest": 1}, "shares_of_the_lowest_empty_state_percent": {"I 5p": 42, "Se 4p": 28, "Br 4p": 19, "the rest": 11}}, "structure": {"cell": {"a": 8.494, "b": 7.924, "c": 6.516, "beta": 93.52}, "sites": [["Se", "2a", 0, 0, 0], ["Se", "2a", 0.1103, 0, 0.6781], ["I", "4b", 0.1392, 0.2441, 0.2144], ["Br", "2a", 0.3821, 0, 0.7698], ["Br", "2a", 0.7714, 0, 0.5034]], "relaxed_in": "r²SCAN+rVV10", "starting_structure": "a calculated one from the Open Quantum Materials Database"}, "ground_state": {"method": "r²SCAN+rVV10", "program": "our DFT code", "energy_above_hull_meV_per_atom": 25, "magnetic_order": "none"}, "notes_on_the_results": {"notes": ["Part of Se 4p lies far down, among the s bands, which pull its lower mark down to −8.2 eV, and can pull its centre too, which comes out at −3.66 eV, so neither is given as a value.", "The remaining notes are on the crystal's structure and ground state.", "The crystal's relaxation began in space group P1 with 6 atoms in the primitive cell, and ended within 0.03 Å of the higher symmetry of space group Cm.", "At its size, the gap in r²SCAN+rVV10 is typically 20 to 40% too narrow, by our tests, and can be under half the real one."]}, "run_times": {"this_property": ["Our DFT code, r²SCAN+rVV10 single point with density of states (6 atoms, 5×5×5 k-mesh, 900-point k-mesh for the density of states): 89 s on 16 vCPUs (Intel Xeon)."]}}